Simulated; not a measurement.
{"formula": "C10H10O2S2", "space_group": "C2/c", "property": "Bader charges", "method": {"name": "r²SCAN+rVV10, with Bader's analysis of the density", "program": "our DFT code", "known_error": "In our tests on over 100 crystals, our DFT code's and VASP's mean charges of an element differed by 0.01 e in the median, and by about 0.3 e at most, in perchlorates, where our DFT code's match a calculation with all the electrons."}, "notes": ["Sites are numbered by element in the order of the structure's list, and are given only where an element's atoms differ by 0.05 e or more.", "A Bader charge is not an oxidation state: in a salt it's usually smaller, and in an alloy it also counts how the atoms share the space.", "Our own script averages the atoms' charges, and gives any maximum of the density on a bond between two like atoms of a non-metal or metalloid to those atoms.", "The remaining notes are on the crystal's structure and ground state.", "In a crystal of molecules, the gap in r²SCAN+rVV10 was typically 35 to 45% narrower than by G₀W₀ in our tests."], "values": {"mean_charges_e": {"C": 0.09, "H": 0.09, "O": -1.17, "S": 0.25}, "charges_of_unlike_sites_e": {"C1": 0.47, "C2": 0.54, "C3": -0.01, "C4": -0.27, "C5": -0.28, "H1": 0.06, "H2": 0.11, "H3": 0.06, "H4": 0.12, "H5": 0.12}, "mean_basin_volumes_Å3": {"C": 10.4, "H": 6.1, "O": 13.7, "S": 25.0}}, "structure": {"cell": {"a": 22.068, "b": 5.265, "c": 9.002, "beta": 111.85}, "sites": [["C", "8f", 0.0325, -0.0043, 0.2417], ["C", "8f", 0.0922, 0.2376, 0.1235], ["C", "8f", 0.0992, 0.4428, 0.0283], ["C", "8f", 0.1465, 0.0845, 0.1815], ["C", "8f", 0.1587, 0.4412, 0.0147], ["H", "8f", 0.0384, 0.1813, 0.6843], ["H", "8f", 0.0608, 0.421, 0.4717], ["H", "8f", 0.0722, 0.0098, 0.359], ["H", "8f", 0.1543, 0.0852, 0.7531], ["H", "8f", 0.1774, 0.4263, 0.4505], ["O", "8f", 0.0351, 0.2081, 0.1455], ["S", "8f", 0.2061, 0.1931, 0.1178]], "relaxed_in": "r²SCAN+rVV10", "starting_structure": "a measured one from the Crystallography Open Database"}, "ground_state": {"method": "r²SCAN+rVV10", "program": "our DFT code", "energy_above_hull_meV_per_atom": 240, "magnetic_order": "none"}, "run_times": {"this_property": ["Our DFT code, r²SCAN+rVV10 single point with Bader charges (48 atoms, 80 k-points): 21 s on 16 vCPUs (AMD EPYC)."]}}